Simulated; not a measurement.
{"formula": "La3PdPt2Sn3", "space_group": "P-62m", "property": "Bader charges", "method": {"name": "r²SCAN, with Bader's analysis of the density", "program": "our DFT code", "known_error": "In our tests on over 100 crystals, our DFT code's and VASP's mean charges of an element differed by 0.01 e in the median, and by about 0.3 e at most, in perchlorates, where our DFT code's match a calculation with all the electrons."}, "notes": ["A Bader charge is not an oxidation state: in a salt it's usually smaller, and in an alloy it also counts how the atoms share the space.", "Our own script averages the atoms' charges, and gives any maximum of the density on a bond between two like atoms of a non-metal or metalloid to those atoms.", "Electrons between the atoms, as in an electride, count as an atom's unless the density has a maximum there.", "The values leave out spin–orbit coupling."], "values": {"mean_charges_e": {"La": 1.51, "Pd": -0.95, "Pt": -1.56, "Sn": -0.16}, "mean_basin_volumes_Å3": {"La": 21.6, "Pd": 21.5, "Pt": 27.7, "Sn": 24.7}}, "structure": {"cell": {"a": 7.698, "c": 4.204}, "sites": [["La", "3f", 0.4162, 0, 0], ["Pd", "1a", 0, 0, 0], ["Pt", "2d", "1/3", "2/3", 0.5], ["Sn", "3g", 0.7534, 0, 0.5]], "relaxed_in": "r²SCAN", "starting_structure": "a calculated one from the Open Quantum Materials Database"}, "ground_state": {"method": "r²SCAN", "program": "our DFT code", "energy_above_hull_meV_per_atom": 0, "magnetic_order": "none"}, "run_times": {"this_property": ["Our DFT code, r²SCAN single point with Bader charges (9 atoms, 588 k-points): 52 s on 4 vCPUs (AMD EPYC)."]}}